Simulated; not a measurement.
{"formula": "CaAlSiH", "space_group": "P3m1", "property": "orbital make-up of the electronic states", "method": {"name": "r²SCAN, with Löwdin's projections of the states", "program": "our DFT code", "known_error": "In our tests on 61 crystals, our DFT code and VASP agreed within 0.05 eV on a centre and 1 point on a share nine times in ten, but another choice of orbitals often changes a share by 10 to 60% of itself, and typically moves a centre by 0.1 eV, or by 0.3 for an early metal's d and 0.7 for a metal's p."}, "notes": ["Our DFT code projects the states on free atoms' orbitals, made orthogonal by Löwdin's method, and our own script averages over energy, so counts and shares are approximate.", "A shell's centre is the mean energy of the middle 80% of its filled states, over all its element's atoms, and its marks are the means around their 10% and 90% points. Its count includes its share of the bonds, so a formally empty shell has one too.", "Energies are from the valence-band top, and states are counted down to −12 eV, or −17 for Al 3p and Si 3p. A shell may have gaps between its marks, so its centre is a mean and needn't be a level. Weight in a distant band can pull a mark far out, and the centre too.", "The shares of the highest filled and the lowest empty state are means over any states that are degenerate with them. Those within 0.3 eV can differ, since a flatter band nearby can outweigh that state.", "The rest of the states lies in shells that aren't named, such as most elements' outer s, or in no orbital, as between the atoms. Most metals' empty p shells aren't projected on, so their neighbours' counts and shares take in part of that weight.", "The empty d shell of Ca is projected on for the shares, and not for the counts.", "The d shell of Ca is wide enough to take in part of the neighbours' states, so its weight in the filled states can be too high."], "values": {"filled_shells": {"Al 3p": {"electrons_per_atom": 2.2, "centre_eV": -4.17, "lower_mark_eV": -8.3, "upper_mark_eV": -1.5}, "Si 3p": {"electrons_per_atom": 3.7, "centre_eV": -2.2, "lower_mark_eV": -5.2, "upper_mark_eV": -0.9}, "H 1s": {"electrons_per_atom": 1.3, "centre_eV": -5.04, "lower_mark_eV": -7.3, "upper_mark_eV": -1.4}}, "shares_within_0.3_eV_of_the_valence_band_top_percent": {"Si 3p": 57, "H 1s": 27, "Ca 3d": 8, "Al 3p": 2, "the rest": 7}, "shares_within_0.3_eV_of_the_conduction_band_bottom_percent": {"Ca 3d": 35, "Al 3p": 29, "Si 3p": 7, "H 1s": 1, "the rest": 28}, "shares_of_the_highest_filled_state_percent": {"Si 3p": 57, "H 1s": 33, "Ca 3d": 3, "the rest": 8}, "shares_of_the_lowest_empty_state_percent": {"Ca 3d": 39, "Al 3p": 31, "Si 3p": 5, "H 1s": 2, "the rest": 24}}, "structure": {"cell": {"a": 4.126, "c": 4.732}, "sites": [["Ca", "1a", 0, 0, 0], ["Al", "1b", "1/3", "2/3", 0.4578], ["Si", "1c", "2/3", "1/3", 0.5671], ["H", "1b", "1/3", "2/3", 0.0916]], "relaxed_in": "r²SCAN", "starting_structure": "a calculated one from the Materials Project"}, "ground_state": {"method": "r²SCAN", "program": "our DFT code", "energy_above_hull_meV_per_atom": 5, "magnetic_order": "none"}, "notes_on_the_results": {"notes": ["The remaining notes are on the crystal's structure and ground state.", "At its size, the gap in r²SCAN is typically 20 to 40% too narrow, by our tests, and can be under half the real one."]}, "run_times": {"this_property": ["Our DFT code, r²SCAN single point with density of states, 2 runs (4 atoms, 384 k-points, 3,072-point k-mesh for the density of states): 12 to 13 s each on 4 vCPUs (AMD EPYC).", "Of these, the runs added for the analysis of the shells (methods run: r²SCAN) used 52 vCPU-seconds.", "Of these, the runs added for the analysis of the band edges (methods run: r²SCAN) used 48 vCPU-seconds.", "A calculation may also rest on runs that weren't added for it."]}}